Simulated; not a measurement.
{"formula": "C4H14F6N8S2Si", "space_group": "P-1", "property": "relaxed structure and formation energy", "method": {"name": "r²SCAN+rVV10", "program": "dft", "known_error": "On molecular and organic crystals with hydrogen in our tests, none with a Hubbard U, it put 14 formation energies 0.1 eV per atom below their measured enthalpies, and made volumes 5% too small, on average. Its competing phases and elements may have used any of our builds. Put on one zero, their energies agreed within 0.13 meV per atom in nine of ten, but about one magnetic run in fifty ended in another state."}, "notes": ["The hull is built from a list of measured and predicted phases of these elements, in the same method. Most of those were relaxed by a learned potential and then loosely by DFT, which in a few left the potential's cell as it was.", "The formation energy leaves out zero-point energy, which matters with so much hydrogen, and in our tests those of compounds rich in N–H bonds lay 0.06 to 0.19 eV per atom below their measured enthalpies.", "The cohesive energy is relative to free atoms, and not to free molecules.", "The groups are judged by their atoms' distances, and leave out bonds to metals.", "A label such as C1 counts that element's sites, in the structure's order.", "Our list of phases has no other structure of this formula, so none was compared.", "In a crystal of molecules, the gap in r²SCAN+rVV10 was typically 35 to 45% narrower than by G₀W₀ in our tests."], "structure": {"cell": {"a": 6.341, "b": 7.251, "c": 7.852, "alpha": 84.44, "beta": 83.69, "gamma": 67.62}, "sites": [["Si", "1a", 0, 0, 0], ["C", "2i", 0.3347, 0.3794, 0.8156], ["C", "2i", 0.4868, 0.77, 0.4613], ["N", "2i", 0.1662, 0.5323, 0.7524], ["N", "2i", 0.2907, 0.9094, 0.5184], ["N", "2i", 0.3632, 0.3566, 0.9816], ["N", "2i", 0.4876, 0.2361, 0.7149], ["H", "2i", 0.0687, 0.6448, 0.8277], ["H", "2i", 0.1513, 0.5422, 0.6233], ["H", "2i", 0.1873, 1.01, 0.4353], ["H", "2i", 0.2657, 0.9342, 0.6455], ["H", "2i", 0.2689, 0.4709, 0.0557], ["H", "2i", 0.3806, 0.8676, 0.2223], ["H", "2i", 0.4981, 0.2443, 0.0321], ["S", "2i", 0.321, 0.3758, 0.4036], ["F", "2i", 0.0919, 0.7569, 0.068], ["F", "2i", 0.1058, 0.0517, 0.1732], ["F", "2i", 0.2547, 0.9588, 0.8848]], "relaxed_in": "r²SCAN+rVV10", "before_relaxation": {"source": "a measured one from the Crystallography Open Database", "space_group": "P-1", "cell": {"a": 6.537, "b": 7.39, "c": 7.884, "alpha": 83.65, "beta": 83.44, "gamma": 66.15}, "sites": [["Si", "1a", 0, 0, 0], ["C", "2i", 0.3341, 0.383, 0.815], ["C", "2i", 0.4908, 0.767, 0.4613], ["N", "2i", 0.1657, 0.5345, 0.7518], ["N", "2i", 0.2992, 0.9082, 0.5168], ["N", "2i", 0.3653, 0.3609, 0.9798], ["N", "2i", 0.4853, 0.2395, 0.7152], ["H", "2i", 0.094, 0.617, 0.81], ["H", "2i", 0.151, 0.547, 0.637], ["H", "2i", 0.204, 0.998, 0.451], ["H", "2i", 0.272, 0.926, 0.623], ["H", "2i", 0.283, 0.463, 0.041], ["H", "2i", 0.409, 0.847, 0.23], ["H", "2i", 0.482, 0.266, 0.02], ["S", "2i", 0.3198, 0.3817, 0.4038], ["F", "2i", 0.0881, 0.7588, 0.067], ["F", "2i", 0.1038, 0.0445, 0.173], ["F", "2i", 0.2493, 0.9543, 0.8865]]}}, "values": {"formation_energy_eV_per_atom": -0.918, "energy_above_hull_meV_per_atom": 40, "cohesive_energy_eV_per_atom": 4.3, "band_gap_eV": 3.48, "gap_is_direct": false, "least_direct_gap_eV": 3.52, "density_g_per_cm3": 1.91, "volume_Å3_per_atom": 9.46, "magnetic_order": "none", "covalent_groups_of_non_metals_per_formula_unit": {"SiF6": 1, "C2H7N4S": 2}, "dimensions_of_bonding": 0, "is_polar": false, "nearest_neighbours_Å": {"N–H": 1.01, "C–N": 1.31, "C–S": 1.68, "Si–F": 1.68}, "neighbours": {"Si": "6 F (2 at 1.68, 2 at 1.70 and 2 at 1.71 Å) [SiF₆ octahedron]", "C1": "3 N (1 at 1.31, 1 at 1.32 and 1 at 1.37 Å)", "C2": "2 N at 1.33 and 1.38 Å (113° apart) and 1 S at 1.68 Å", "N1, N2 and N3": "2 H at 1.01 to 1.02 Å (118 to 122° apart) and 1 C at 1.31 to 1.33 Å", "N4": "1 H at 1.02 Å and 2 C at 1.37 and 1.38 Å (C–N–C 129°)", "H1 and H3": "1 N at 1.01 Å, facing 1 F at 2.05 to 2.14 Å (N–H···F 142 to 143°)", "H2": "1 N at 1.02 Å, facing 1 S at 2.14 Å (N–H···S 138°)", "H4, H5, H6 and H7": "1 N at 1.01 to 1.02 Å, facing 1 F at 1.80 to 1.95 Å (N–H···F 148 to 178°)", "S": "1 C at 1.68 Å", "F1, F2 and F3": "1 Si at 1.68 to 1.71 Å"}, "lowest_mixture_of_other_formulas": [{"formula": "(NH4)2SiF6", "space_group": "P6_3mc", "share_of_atoms": 0.486, "formation_energy_eV_per_atom": -1.766, "structure_is_from": "the Materials Project"}, {"formula": "C3H6N6", "space_group": "P2_1/c", "share_of_atoms": 0.2, "formation_energy_eV_per_atom": -0.23}, {"formula": "(NH4)2S5", "space_group": "P2_1/c", "share_of_atoms": 0.171, "formation_energy_eV_per_atom": -0.3, "structure_is_from": "the Materials Project"}, {"formula": "C", "share_of_atoms": 0.074}, {"formula": "N2", "space_group": "P4_2/mnm", "share_of_atoms": 0.069, "formation_energy_eV_per_atom": -0.047, "structure_is_from": "the Materials Project"}], "energy_above_that_mixture_meV_per_atom": 40}, "measured": ["Measured at 100 K: a = 6.537 Å, b = 7.390 Å, c = 7.884 Å, α = 83.65°, β = 83.44° and γ = 66.15° (Acta Crystallographica C, 2009; COD 2017094). The relaxed volume is 4.0% smaller. In the measured cell, the relaxed fractional coordinates put every atom but H within 0.06 Å of its measured place, and every H within 0.25 Å. A measured place of H is often rough, above all where it was found with X-rays, which hardly see H and put it too near the atom that it is bonded to.", "Measured: volume 9.86 Å³/atom (100 K, diffraction)."], "notes_on_the_results": {"notes": ["DFT reaches this structure both by itself and after a learned potential has taken the relaxation's first steps. No distortion of lower symmetry was looked for, except any that an order of spins or orbitals brings, so the crystal may be unstable against one.", "Through its 6 F, Si shares no corner. Through its 3 N, C1 shares a corner with 1 C (C–N–C 129°). Through its 2 N and 1 S, C2 shares a corner with 1 C (C–N–C 129°).", "The strongest bonds, judged by their lengths, form separate C₂H₇N₄S and SiF₆ groups, and the shortest contact between those is H–F at 1.80 Å. Between atoms other than H it is N–F at 2.80 Å.", "The formation energy is relative to diamond Si, graphite, N₂ molecules, H₂ molecules, orthorhombic S₈ and F₂ molecules.", "The relaxed crystal is itself among the listed phases, and the Materials Project or the COD lists a sample in its space group.", "No moments survive from a start with parallel spins.", "The band gap is indirect, from the zone-boundary point k = (0.5, 0, 0) to a point near k = (0.35, 0.29, 0.5). The least direct gap lies at a point near k = (0.36, 0.31, 0.5). Here k is in the reciprocal axes of the conventional cell."]}, "run_times": {"relaxation_and_ground_state": ["The learned potential PET-MAD, first guess at the structure, which DFT may not use (35 atoms): 60 s on 4 vCPUs (AMD EPYC).", "r²SCAN+rVV10 single point, 2 runs (35 atoms, 36 k-points, spin-polarised): 12 s each on 16 vCPUs (AMD EPYC).", "r²SCAN+rVV10 relaxation, 4 runs (35 atoms): from 16 s (3×3×3 k-mesh, 11 steps) to 26 s (36 k-points, 12 steps) on 16 vCPUs (AMD EPYC), summing to 75 s.", "r²SCAN+rVV10 single point with band energies, 3 runs (35 atoms, 36 k-points): from 7 s (bands at 23 k-points) to 10 s (bands at 30 k-points) on 16 vCPUs (AMD EPYC), summing to 27 s.", "Together these used 38 vCPU-minutes."]}}